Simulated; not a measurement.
{"formula": "RbCl", "space_group": "Fm-3m", "property": "effective masses", "method": {"name": "r²SCAN+rVV10 without spin–orbit coupling or phonons, as the bare bands' conductivity masses, averaged over each edge's carriers at 300 K", "program": "The DFT code and BoltzTraP2 26.3.1", "known_error": "We have no test on bands as narrow as its holes', whose masses depend strongly on the functional, and whose real carriers often hop as small polarons, while in our tests the electrons' masses of 12 semiconductors were 8% off HSE06's."}, "notes": ["The distance to the next band is the least at one k-point, among the states within 0.1 eV of the edge.", "Spin–orbit coupling splits a degenerate valence top, and in our tests on nine cubic crystals made the holes' density-of-states mass 1.8 times lighter.", "The remaining notes are on the crystal's structure and ground state.", "The gap of a halide in r²SCAN+rVV10 is typically 25 to 35% too narrow, by our tests."], "values": {"electron_mass_mₑ": 0.43, "electron_density_of_states_mass_mₑ": 0.43, "effective_density_of_conduction_states_at_300_K_per_cm3": 7e+18, "conduction_bottom_at": "Γ", "distance_to_the_next_conduction_band_eV": 2.81, "hole_mass_mₑ": 3.5, "hole_density_of_states_mass_mₑ": 9.7, "effective_density_of_valence_states_at_300_K_per_cm3": 7.5e+20, "valence_top_at": "Γ", "distance_to_the_next_valence_band_eV": 0.0}, "measured": ["Measured: electron mass 1.03 m_e (polaron mass, cyclotron resonance).", "Measured: electron mass 1.038 m_e (polaron mass, low temperature, cyclotron resonance)."], "structure": {"cell": {"a": 6.547}, "sites": [["Rb", "4a", 0, 0, 0], ["Cl", "4b", 0.5, 0.5, 0.5]], "relaxed_in": "r²SCAN+rVV10", "starting_structure": "a measured one from the Crystallography Open Database"}, "ground_state": {"method": "r²SCAN+rVV10", "program": "dft", "energy_above_hull_meV_per_atom": 0, "magnetic_order": "none"}, "notes_on_the_results": {"notes": ["Three bands meet at the valence top."]}, "run_times": {"this_property": ["r²SCAN+rVV10 single point with band energies, 6 runs (2 atoms, 5×5×5 k-mesh): from 4 s (bands at 10 k-points) to 8 s (bands at 320 k-points) on 4 vCPUs (AMD EPYC), summing to 34 s.", "BoltzTraP2, band interpolation and Boltzmann transport (2 atoms, 4 bands, 273 irreducible k-points): 27 s on 4 vCPUs (AMD EPYC).", "Together these used 4.1 vCPU-minutes."]}}